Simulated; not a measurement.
{"formula": "ZnMoO4", "space_group": "C2/m", "property": "effective masses", "method": {"name": "r²SCAN without spin–orbit coupling or phonons, as the bare bands' conductivity masses, averaged over each edge's carriers at 300 K", "program": "The DFT code and BoltzTraP2 26.3.1"}, "notes": ["A carrier's mass is the harmonic mean over directions.", "The distance to the next band is the least at one k-point, among the states within 0.1 eV of the edge.", "Coordinates of k are in the reciprocal axes of the conventional cell.", "The remaining notes are on the crystal's structure and ground state.", "In a wide-gap oxide of Ti, V, Nb, Ta, Mo or W, the gap in r²SCAN is typically 0 to 15% below the measured edge of absorption, by our tests."], "caution": "Some of these results are doubtful; see the notes after them.", "structure": {"cell": {"a": 10.301, "b": 9.296, "c": 7.025, "beta": 107.1}, "sites": [["Zn", "4g", 0, 0.1811, 0], ["Zn", "4i", 0.2025, 0, 0.3574], ["Mo", "4h", 0, 0.2496, 0.5], ["Mo", "4i", 0.2695, 0, 0.904], ["O", "4i", 0.141, 0, 0.0393], ["O", "4i", 0.1982, 0, 0.6435], ["O", "8j", 0.0414, 0.1526, 0.3026], ["O", "8j", 0.1347, 0.3444, 0.029], ["O", "8j", 0.1418, 0.3553, 0.6091]], "relaxed_in": "r²SCAN", "starting_structure": "a guess, made by putting other elements into another crystal's structure, and relaxing or resizing it with learned potentials"}, "values": {"electron_mass_mₑ": 3.5, "electron_masses_by_direction_mₑ": {"at 21° from c": 2.2, "along b": 3.1, "along [101]": 14}, "electron_density_of_states_mass_mₑ": 4.1, "effective_density_of_conduction_states_at_300_K_per_cm3": 2.1e+20, "conduction_bottom_at": "Γ", "distance_to_the_next_conduction_band_eV": 0.2, "hole_mass_mₑ": 6.4, "hole_masses_by_direction_mₑ": {"along b": 4.4, "at 12° from the normal to the bc plane": 5.7, "at 12° from c": 16}, "hole_density_of_states_mass_mₑ": 9.6, "effective_density_of_valence_states_at_300_K_per_cm3": 7.5e+20, "valence_top_at": "zone-boundary point k = (1, 0, 0)", "distance_to_the_next_valence_band_eV": 0.0}, "ground_state": {"method": "r²SCAN", "program": "dft", "energy_above_hull_meV_per_atom": 14, "magnetic_order": "none"}, "notes_on_the_results": {"notes": ["The remaining notes are on the crystal's structure and ground state.", "The crystal lies 14 meV per atom above another structure of this formula, one from the Materials Project in space group P2/c.", "Another structure of this formula, a measured one (COD 1528282) in space group P-1, lies 13 meV per atom below the crystal."], "on_the_method": {"known_error": "We have no test on bands as narrow as its electrons' and holes', whose masses depend strongly on the functional, and whose real carriers often hop as small polarons."}}, "run_times": {"this_property": ["r²SCAN single point with band energies, 5 runs (24 atoms, 36 k-points): from 11 s (bands at 57 k-points) to 48 s (bands at 320 k-points) on 16 vCPUs (AMD EPYC), summing to 2.3 min.", "BoltzTraP2, band interpolation and Boltzmann transport (24 atoms, 13 bands, 438 irreducible k-points): 7 s on 4 vCPUs (Intel Xeon).", "Together these used 37 vCPU-minutes."]}}